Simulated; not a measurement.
{"formula": "Cs2Au2Se3", "space_group": "C2/c", "property": "Mössbauer parameters", "of": {"nucleus": "197Au"}, "method": {"name": "r²SCAN+rVV10", "program": "dft", "known_error": "Those of linear gold(I) were 11 to 38% too small, and those of square-planar gold(III) up to 1.9 mm/s off, most of all where the measured one is near zero."}, "notes": ["Spin–orbit coupling is left out, which can move the gradients at and beside Au. In our tests it moved some heavy elements' by next to nothing, and Bi's in Bi₂Se₃ by over half.", "The line was fitted to shifts from −1.47 to +2.45 mm/s, so one outside that range may be further off.", "The remaining notes are on the crystal's structure and ground state.", "The gap in r²SCAN+rVV10 is typically 20 to 30% too narrow, by our tests."], "structure": {"cell": {"a": 9.66, "b": 13.333, "c": 7.178, "beta": 89.56}, "sites": [["Cs", "8f", 0.2282, 0.3929, 0.1353], ["Au", "8f", 0.0664, 0.2021, 0.4566], ["Se", "4e", 0, 0.0675, 0.25], ["Se", "8f", 0.1107, 0.3413, 0.6654]], "relaxed_in": "r²SCAN+rVV10", "starting_structure": "a measured one from the Crystallography Open Database"}, "values": {"sites": {"Au": {"isomer_shift_mm_per_s": null, "quadrupole_splitting_mm_per_s": -5.42, "Vzz_1e21_V_per_m2": -51.1, "asymmetry": 0.07, "Vzz_axis": "towards a neighbouring Se"}}}, "ground_state": {"method": "r²SCAN+rVV10", "program": "dft", "energy_above_hull_meV_per_atom": 10, "magnetic_order": "none"}, "notes_on_the_results": {"notes": ["The parameters are for atoms at rest. Velocities are for the γ ray of 77.3 keV. The splitting has the sign of eQVzz, for the ground level's tabulated quadrupole moment Q of +547 mb (Stone, IAEA, INDC(NDS)-0833, 2021).", "At Au the isomer shift comes out as +3.30 mm/s.", "By Löwdin's projections in the DFT code, Au's d orbitals hold 9.66 electrons, and dxy + dx²−y² − (dxz + dyz)/2 − dz² is +0.22, with z along the axis of Vzz. These counts move charge from anions to cations, so they compare only between sites with like neighbours, and to about 0.03 electron. A positive imbalance makes Vzz more positive, but uneven p orbitals, which aren't counted, often outweigh it.", "The isomer shift is against a source in Pt, from the density at the nucleus by a straight line that is fitted to the measured shifts of 12 sites. It misses those by nearly a fifth of their range, so the shift isn't given as a value."]}, "run_times": {"this_property": ["r²SCAN+rVV10 single point with electric field gradients (14 atoms, 90 k-points): 66 s on 4 vCPUs (Intel Xeon).", "r²SCAN+rVV10 single point (14 atoms, 90 k-points): 32 s on 16 vCPUs (AMD EPYC).", "Together these used 13 vCPU-minutes."]}}